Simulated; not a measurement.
{"subject": "Diffusion of one Mn adatom on Ir(111) under 3% of biaxial tension", "series": ["Adatoms on Ir(111) under 3% of biaxial tension, in which the adatom changes", "Mn adatoms on Ir(111), under strain, in which the biaxial strain changes"], "substrate": "The cell has Ir₆₄ and one adatom, in 11.17 × 11.17 Å at 60°, and is 22.1 Å high. It was cut from the fcc crystal (a = 3.834 Å in r²SCAN+rVV10), with close-packed rows along x, and its lowest 32 atoms are held. The clean slab was relaxed in each semilocal method, also from one random shake, which found nothing lower by over 0.02 eV. No other reconstruction was tried, whatever the real face does.", "method": {"r²SCAN+rVV10": "Plane-wave PAW in the DFT code, with a cutoff of 570 eV (the middle of a smooth one), 3 × 3 k-points centred on Γ, Gaussian smearing of 0.15 eV extrapolated to zero, and a dipole correction. Spin is collinear, with a free moment. Each site and saddle is converged to 0.03 eV/Å on DFT's own forces, and each saddle's DFT curvature along its path is negative or nearly zero, unless a doubt says otherwise. Forces had an SCF tolerance of 1e-6 eV an atom, which is looser than the default. Each energy had the default, and the program's search for lower electronic states.", "PBEsol": "Converged in the same way at its own lattice constant (-0.1%), with a cutoff of 420 eV. Its points began at r²SCAN+rVV10's, and it had no search of its own for other sites or paths.", "RPBE": "Converged in the same way at its own lattice constant (+1.4%), with a cutoff of 420 eV. Its points began at r²SCAN+rVV10's, and it had no search of its own for other sites or paths.", "search": "The learned potential PET-OMat-S v1.0.0, corrected to this case's 10 r²SCAN+rVV10 points, proposed the structures. From 6 unlike places it found 2 sites and traced 2 paths between sites, and 4 exchanges with one surface atom, of which DFT followed the lowest if it came within about 0.6 eV of the hops. Every energy here is DFT's, but which sites a saddle joins, and the stability of each point in other directions, rest on that corrected potential. An exchange that DFT didn't follow can still end far below the adatom's lowest site.", "left_out": "The energies have no zero-point or thermal part, and no spin–orbit coupling. The cell is neutral, and the surface has no defects but those named."}, "known_errors": ["No measurement on a strained, capped, alloyed or partly covered metal was compared. Against 87 measured barriers on flat faces, mostly of metals, r²SCAN+rVV10's median error is 26% (0.08 eV), more often too high than too low, which misses our mark of 20%. Between cases that share an adatom or a substrate and differ by over 0.1 eV, it has the right order in 169 of 186 pairs, with a mean error of 47% of the mean difference. The measurements have errors too, and those of different laboratories sometimes differ severalfold. On the 67 that all three have, the median errors are 25% in r²SCAN+rVV10, 26% in PBEsol and 19% in RPBE.", "Against 26 measured adsorption energies of metal atoms, nearly all on metals, r²SCAN+rVV10's median error is 26% (0.53 eV; always guessing the measured median gives 15%), and it binds too strongly in 21. That misses our mark of 10%.", "A harder search from other starts, begun on another potential, was made for 24 random cases of this sort. It changed none of 31 barriers by over 0.03 eV, and 2 more had a value in only one of the searches. Rearranged structures are only met by chance, and it met one over 0.1 eV below the usual search's lowest in 1 of those cases. In one its lowest site was 1.6 eV (20%) higher.", "In 15 random cases on flat metals, two more layers with a finer k-mesh and more vacuum changed barriers by a mean of 0.01 eV (2% of their mean size) and at most 0.03 eV, and adsorption energies by a mean of 0.04 eV (1% or less of their mean size) and at most 0.14 eV. In 1 case the larger cell gave no barrier. In one more the two cells' lowest sites were unlike structures, 2.8 eV apart.", "In 11 random cases on flat metals, a wider cell changed barriers by a mean of 0.01 eV (3% of their mean size) and at most 0.07 eV, and adsorption energies by a mean of 0.04 eV (1% of their mean size) and at most 0.11 eV. In one more the two cells' lowest sites were unlike structures, 1.1 eV apart."], "meanings": "An adsorption energy is from the clean slab and the free atom, and is negative where the atom binds. A barrier for hopping is the highest saddle on the lowest route that was found from the adatom's lowest site to a copy of it, less that site's energy. A structure counts as rearranged, and not as a site, if an atom of the slab has left its place, or if the adatom lies over 2 Å below where it would touch the slab from above (by covalent radii).", "doubts": ["Some of these results are doubtful; see the notes after them."], "energies_eV": {"barrier for hopping, in the easiest direction": {"r²SCAN+rVV10": 0.221, "PBEsol": 0.271, "RPBE": 0.222}, "adsorption energy": {"r²SCAN+rVV10": -4.162, "PBEsol": -4.421, "RPBE": -3.501}}, "agreement_between_methods": ["The barrier for hopping spans 0.050 eV among these 3 methods, or 21% of their mean size.", "The adsorption energy spans 0.920 eV among these 3 methods, or 23% of their mean size.", "They agree on the sign of each energy that more than one of them gives."], "rates_per_second": {"about": "At 25, 100, 250 and 400 °C, for crossing one copy of that saddle from the site that its barrier counts from, by transition-state theory with no tunnelling or recrossing. Every method takes r²SCAN+rVV10's prefactors, which treat the adatom alone, on a held slab, as a quantum harmonic oscillator. The prefactors haven't been checked against measurements, and an error of 0.1 eV in a barrier changes a rate 49-fold at 25 °C and 5.6-fold at 400 °C.", "hopping, in the easiest direction": {"prefactor": "2.7e12, 2.7e12, 2.6e12, 2.6e12 (from vibrations of 3.5, 3.5 and 6.2 THz at the site, and 4.4 and 6.4 THz across the saddle)", "r²SCAN+rVV10": "4.9e8, 2.7e9, 2.0e10, 5.9e10", "PBEsol": "7.0e7, 5.8e8, 6.5e9, 2.5e10", "RPBE": "4.7e8, 2.7e9, 1.9e10, 5.8e10", "fastest_over_slowest": "7, 4.7, 3, 2.4"}}, "routes_in_r²SCAN+rVV10": {"barrier for hopping, in the easiest direction": "Routes of this height span the whole plane. On the corrected potential one of them has 2 moves, of 1.6 and 1.6 Å, and advances by (-1.4, 2.4) Å."}, "sites_and_saddles_in_r²SCAN+rVV10": {"lowest site": {"place": "an hcp hollow (above an atom of the second layer)", "nearest_neighbours_A": "3 Ir at 2.52", "height_over_the_clean_slab's_outermost_atom_A": 1.87, "most_displaced_atom_of_the_slab": "Ir, by 0.12 Å", "adatom's_Bader_charge_e": 0.81, "adatom's_Hirshfeld_moment_muB": 4.4, "cell's_moment_muB": 4.12, "change_in_the_work_function_eV": -0.74, "atoms_around_the_adatom_A": "Mn 0.00 0.00 0.00; Ir 0.00 -1.73 -1.84; Ir -1.50 0.86 -1.84; Ir 1.50 0.86 -1.84; Ir 2.80 -1.62 -1.86; Ir -2.80 -1.62 -1.86; Ir 0.00 3.24 -1.86; Ir 0.00 0.00 -3.98"}, "saddle of the hop": {"energy_over_the_lowest_site_eV": 0.221, "place": "a bridge", "nearest_neighbours_A": "2 Ir at 2.45", "height_over_the_clean_slab's_outermost_atom_A": 1.94, "most_displaced_atom_of_the_slab": "Ir, by 0.13 Å", "adatom's_Bader_charge_e": 0.81, "adatom's_Hirshfeld_moment_muB": 4.49, "cell's_moment_muB": 4.48, "change_in_the_work_function_eV": -0.82, "adatom's_rough_share_of_the_motion_along_the_path": 0.97, "atoms_around_the_adatom_A": "Mn 0.00 0.00 0.00; Ir -0.68 1.36 -1.92; Ir 0.84 -1.27 -1.92; Ir -1.99 -1.15 -1.90; Ir 2.20 1.27 -1.90; Ir -3.42 1.27 -1.94; Ir -0.61 -3.59 -1.94; Ir 0.79 0.45 -4.06"}, "other site 1": {"energy_over_the_lowest_site_eV": 0.115, "place": "an fcc hollow (above no atom of the second layer)", "nearest_neighbours_A": "3 Ir at 2.53", "height_over_the_clean_slab's_outermost_atom_A": 1.93, "most_displaced_atom_of_the_slab": "Ir, by 0.08 Å", "adatom's_Bader_charge_e": 0.82, "adatom's_Hirshfeld_moment_muB": 4.43, "cell's_moment_muB": 4.28, "change_in_the_work_function_eV": -0.81, "atoms_around_the_adatom_A": "Mn 0.00 0.00 0.00; Ir -1.45 -0.84 -1.90; Ir 0.00 1.68 -1.90; Ir 1.46 -0.84 -1.90; Ir 2.81 1.62 -1.92; Ir 0.00 -3.24 -1.92; Ir -2.81 1.62 -1.92"}}, "clean_surface": {"work_function_eV": {"r²SCAN+rVV10": 5.58, "PBEsol": 5.58, "RPBE": 5.31}, "top_layer's_d_band_centre_from_the_Fermi_level_eV": {"r²SCAN+rVV10": {"Ir": -2.11}}}, "free_atom": {"moment_muB": {"r²SCAN+rVV10": 5.0, "PBEsol": 5.0, "RPBE": 5.0}}, "notes_on_the_results": {"doubts": ["For the clean slab, the program warned in r²SCAN+rVV10 that it couldn't rule out a lower magnetic state.", "For the saddle of the hop, the program warned in r²SCAN+rVV10 that it couldn't confirm the electronic state as the lowest."]}, "run_times": ["r²SCAN+rVV10 relaxation of a bulk metal in the DFT code (1 atoms): 12 s on 8 vCPUs (AMD EPYC).", "r²SCAN+rVV10 relaxation of a clean slab (64 atoms): 1,536 s on 16 vCPUs (AMD EPYC).", "search for sites and paths on the learned potential PET-OMat-S v1.0.0 (65 atoms): 74 s on 8 vCPUs (Intel Xeon).", "r²SCAN+rVV10 single points that steer the search in the DFT code, 2 runs (65 atoms): 19 to 20 s each on one H100.", "search for sites and paths on the learned potential PET-OMat-S v1.0.0, corrected to the DFT points so far, 3 runs (65 atoms): 101 to 183 s each on 8 vCPUs (AMD EPYC).", "r²SCAN+rVV10 points that settle a minimum, and its search for lower states, in the DFT code, 2 runs (65 atoms): 52 to 85 s each on one H100.", "r²SCAN+rVV10 points that settle a saddle, and its search for lower states, in the DFT code (65 atoms): 91 s on one H100.", "r²SCAN+rVV10 single point of a clean slab, with the search for lower states, in the DFT code (64 atoms): 1,918 s on 16 vCPUs (AMD EPYC).", "r²SCAN+rVV10 states of a free atom in the DFT code (1 atoms): 38 s on 8 vCPUs (AMD EPYC).", "r²SCAN+rVV10 single points for the adatom's vibrations in the DFT code, 2 runs (65 atoms): 35 to 36 s each on one H100.", "PBEsol relaxation of a bulk metal in the DFT code (1 atoms): 8 s on 8 vCPUs (AMD EPYC).", "PBEsol relaxation of a clean slab, 2 runs (64 atoms): 31 to 335 s each on 16 vCPUs (AMD EPYC).", "PBEsol single point of a clean slab, with the search for lower states, in the DFT code (64 atoms): 379 s on 16 vCPUs (AMD EPYC).", "PBEsol states of a free atom in the DFT code (1 atoms): 10 s on 8 vCPUs (AMD EPYC).", "PBEsol points that settle a minimum, and its search for lower states, in the DFT code, 2 runs (65 atoms): 24 to 26 s each on one H100.", "PBEsol points that settle a saddle, and its search for lower states, in the DFT code (65 atoms): 27 s on one H100.", "RPBE relaxation of a bulk metal in the DFT code (1 atoms): 9 s on 8 vCPUs (AMD EPYC).", "RPBE relaxation of a clean slab, 2 runs (64 atoms): 33 to 1,202 s each on 16 vCPUs (AMD EPYC, Intel Xeon).", "RPBE single point of a clean slab, with the search for lower states, in the DFT code (64 atoms): 307 s on 16 vCPUs (AMD EPYC).", "RPBE states of a free atom in the DFT code (1 atoms): 13 s on 8 vCPUs (AMD EPYC).", "RPBE points that settle a minimum, and its search for lower states, in the DFT code, 2 runs (65 atoms): 23 to 24 s each on one H100.", "RPBE points that settle a saddle, and its search for lower states, in the DFT code (65 atoms): 30 s on one H100."]}